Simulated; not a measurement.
{"step": "SiH2I* → SiH2* + I*", "face": "Ti₅Si₃(0001)", "about": "Part of a network of reactions for the thermal atomic layer deposition of Ti5Si3 on itself. The slab was cut from the crystal at rev-vdW-DF2's lattice (a = 7.444, c = 5.105 Å), and is 7.7 Å thick, with its lowest 53% of atoms held and Si and Ti outermost. In rev-vdW-DF2 it had the lowest surface energy of 13 endings of 3 low-index faces that aren't polar, each in its smallest cell, at chemical potentials midway between those of the film's equilibria with its two neighbouring solids. It's a magnet in rev-vdW-DF2, with up to 0.3 μB on an atom, and the learned potentials that proposed its structures take no spin. In rev-vdW-DF2's tests of this slab with Cl, CO and an adatom, a finer k-mesh than the energies' moved an energy of adsorption by up to 0.005 eV (0.2%), and more held layers by 0.08 eV (3.8%), where the percentages are of those energies' mean size. The moments lie in the slab's held underside, and the calculated crystal has none. They vary by a few μB a cell with the method and the k-mesh, at little cost in energy. r²SCAN+rVV10 would make the clean slab a stronger magnet, and 10 meV an atom lower than without spin, but that state isn't used.", "method": "Plane-wave PAW DFT in our DFT code. rev-vdW-DF2 made the structures and vibrations, from starts that learned potentials proposed, and r²SCAN+rVV10, optB88-vdW and RPBE are single points on those structures. optB88-vdW is close kin to rev-vdW-DF2, so their agreement shows little, and RPBE has no dispersion, so it binds large fragments too weakly. A star marks what is adsorbed. Each fragment is alone in its cell on a clean face, where a film that grows is crowded and rough. Energies are electronic, with no zero-point energy unless they say so. The slab is Ti54Si36, with its lowest 48 atoms held, in a cell of 1.44 nm² by 25 Å, with a dipole correction. Its k-mesh is 2×2 shifted for structures and 3×3 shifted for energies, which are extrapolated from a Gaussian smearing of 0.2 eV. Each energy had a search for lower electronic states. rev-vdW-DF2's also tested for a magnet, and the other methods have spin only where it found one. Wavenumbers are with the slab held still, so by the reduced mass the stretch of a bond to one of its atoms is too low, by up to about half where that atom is much the lighter. Reactants and products are each at their lowest found, and apart, from runs that aren't among those timed here. Atoms count as bonded within 1.22 times the sum of their covalent radii plus 0.1 Å, and hollows of different stacking aren't told apart.", "search": "The learned potential PET-MAD began 18 scans and 40 guesses with the bonds half made, and refined the lowest, which it also tried at 24 other places. Another learned potential climbed from 32 copies of the lowest tops. DFT tried 3 of the lowest paths, and a lower one may exist. Moves between sites and conformers are taken to be faster than the step. One calculator jumped between all these structures, which is the likely cause of any warning on its trajectory's energy.", "known_errors": ["Against 15 barriers of small molecules on Ru, Rh, Ir and NiAl, derived from measurements (three are those of functionals that match molecular beams, one of them RPBE), the mean absolute error was 0.41 eV (46% of the mean size) in rev-vdW-DF2, 0.50 (55%) in r²SCAN+rVV10, 0.35 (39%) in optB88-vdW and 0.16 (18%) in RPBE. On average rev-vdW-DF2 put the 7 from the gas 0.56 eV (77%) too low, the 5 splittings on the surface 0.29 eV (31%) too low and the 3 recombinations 0.28 eV (22%) too high. In rev-vdW-DF2, 29 differences between them of over 0.2 eV (0.87 on average) were 58% off, and 86% had the right sign. So rev-vdW-DF2 missed our pass mark (0.2 eV and 25%, with differences under 50% off and 85% right in sign). RPBE met it. Trends between faces are barely tested. No measured case had a halogen, a precursor or a large ligand, or was on Mo or a silicide.", "A random 162 steps were searched again on PET-MAD alone, about three times as hard and from another seed. In rev-vdW-DF2 its top was over 0.1 eV lower (about 14% of a typical barrier) in 24, and that much higher in 11. Only 10 of the lower ones were converged saddles that lead to the products, and those were at most 0.5 eV lower.", "As a test of the program alone, VASP made r²SCAN+rVV10 single points on the same structures for 1099 steps of smaller fragments without spin. Its barriers differed from our DFT code's by a mean 0.004 eV (0.6% of their mean size), and by at most 0.03."], "outcome": "In DFT a rough band between a minimum of the reactants and one of the products showed no saddle above both, so the top is the highest minimum on it.", "top_above_the_reactants_eV": {"rev-vdW-DF2": 1.06, "r²SCAN+rVV10": 1.09, "optB88-vdW": 1.13, "RPBE": 1.02, "range": "0.11 eV, 10% of their mean size (0.07 eV without RPBE)"}, "reaction_energy_eV": {"rev-vdW-DF2": -1.06, "r²SCAN+rVV10": -1.08, "optB88-vdW": -1.04, "RPBE": -0.86, "range": "0.22 eV, 22% of their mean size (0.04 eV without RPBE)", "signs": "agree"}, "rates": {"about": "By transition-state theory, at kT/h over the highest in free energy of the top and the two sides, with no tunnelling, diffusion or count of equivalent paths. Where two fragments meet, a constant is per site, and is to be multiplied by both coverages. The adsorbate's atoms vibrate harmonically on a rigid slab, with imaginary modes and those under 50 cm⁻¹ raised to that, which understates the entropy of what is loosely bound.", "°C": [200, 300, 400], "forward": {"rev-vdW-DF2_zero_point_change_to_the_top_eV": -0.03, "rev-vdW-DF2_prefactor_over_the_top_at_300_°C_per_s": "2.5e+13", "log10_rate_constant_per_s": {"rev-vdW-DF2": [2.3, 4.3, 5.8], "r²SCAN+rVV10": [2.0, 4.1, 5.5], "optB88-vdW": [1.6, 3.8, 5.3], "RPBE": [2.8, 4.7, 6.1], "range": [1.2, 0.9, 0.8], "range_without_RPBE": [0.7, 0.5, 0.5]}}, "backward": {"rev-vdW-DF2_zero_point_change_to_the_top_eV": -0.02, "rev-vdW-DF2_prefactor_over_the_top_at_300_°C_per_s": "5.2e+13", "log10_rate_constant_per_s": {"rev-vdW-DF2": [-8.7, -4.7, -1.9], "r²SCAN+rVV10": [-9.3, -5.2, -2.3], "optB88-vdW": [-9.3, -5.2, -2.3], "RPBE": [-6.2, -2.6, -0.1], "range": [3.1, 2.6, 2.2], "range_without_RPBE": [0.6, 0.5, 0.4]}}}, "in_rev-vdW-DF2": {"apart": {"SiH2I*": "Si to 3 Ti; I to 1 Ti", "I*": "I to 3 Ti", "SiH2*": "Si to 3 Ti; H to 1 Ti (×2)"}, "along_the_path": {"before": {"eV_against_the_top_on_the_structures_mesh": 0.0, "parting_Si1–I4_Å": 2.78, "bonded": "Si to 3 Si and 3 Ti; I to 1 Ti"}, "top": {"eV_against_the_top_on_the_structures_mesh": 0.0, "parting_Si1–I4_Å": 2.78, "bonded": "Si to 3 Si and 3 Ti; I to 1 Ti"}, "after": {"eV_against_the_top_on_the_structures_mesh": -1.4, "parting_Si1–I4_Å": 4.51, "bonded": "Si to 2 Si and 2 Ti; H to 1 Ti; I to 3 Ti"}}, "at_the_top": {"bonds_to_the_slab_Å": {"Si1–Ti(s)": [2.44, 2.86, 2.88], "Si1–Si(s)": [2.56, 2.82, 2.83], "I4–Ti(s)": [2.83]}, "own_bonds_Å": {"Si1–H2": 1.57, "Si1–H3": 1.58, "Si1–I4": 2.78}, "bader_charge_e": -0.68, "bader_charges_e": {"Si1": 1.05, "H2": -0.64, "H3": -0.64, "I4": -0.46}, "work_function_eV": {"clean": 4.54, "with_it": 4.56}, "d_band_centre_of_the_bonded_atoms_when_clean_eV": 1.02, "moment_of_the_cell_μB": {"clean": 2.07, "with_it": 1.61}, "largest_move_of_a_slab_atom_Å": 0.24, "wavenumbers_cm-1": "27 48 101 138 196 290 474 601 608 863 1678 1722", "structure_Å": "Si1 0.00 0.00 1.20; H2 -1.30 0.46 1.95; H3 1.14 0.83 1.90; I4 0.36 -2.29 2.74; Ti(s) 0.01 -0.26 -1.23; Ti(s) 2.12 1.48 -0.01; Ti(s) -2.51 0.73 -0.01; Si(s) 2.20 -1.12 -0.19; Si(s) -1.83 -1.69 -0.12; Si(s) -0.31 2.12 -0.21; Ti(s) 0.49 -3.01 0.01"}}, "doubts": ["Some of these results are doubtful; see the notes after them."], "notes_on_the_results": {"doubts": ["SiH2I* has no spin in r²SCAN+rVV10, which would make the slab a stronger magnet. Its energy includes rev-vdW-DF2's change with spin less the clean slab's, of -0.01 eV.", "SiH2I* had the program's warning on its electronic state: unconfirmed state.", "I* has no spin in r²SCAN+rVV10, which would make the slab a stronger magnet. Its energy includes rev-vdW-DF2's change with spin less the clean slab's, of -0.03 eV.", "I* had the program's warning on its electronic state: unconfirmed state.", "SiH2* has no spin in r²SCAN+rVV10, which would make the slab a stronger magnet. Its energy includes rev-vdW-DF2's change with spin less the clean slab's, of -0.01 eV.", "SiH2* had the program's warning on its electronic state: unconfirmed state.", "The top has no spin in r²SCAN+rVV10, which would make the slab a stronger magnet. Its energy includes rev-vdW-DF2's change with spin less the clean slab's, of -0.01 eV.", "The top had the program's warning on its electronic state: unconfirmed state."]}, "run_times": ["a search for a fragment's poses with the learned potential PET-MAD (94 atoms): 249 s on 16 vCPUs (AMD EPYC).", "a search for a step's saddles with the learned potential PET-MAD (94 atoms): 746 s on 16 vCPUs (AMD EPYC).", "rev-vdW-DF2 search for a saddle and its ends in our DFT code, with the learned potential PET-MAD choosing the steps, 2 runs (94 atoms): 4,440 to 17,891 s each on 16 vCPUs (AMD EPYC, Intel Xeon).", "rev-vdW-DF2 relaxation of a slab in our DFT code (90 atoms): 360 s on 16 vCPUs (AMD EPYC).", "rev-vdW-DF2 single point on a slab in our DFT code, with a search for lower electronic states, 5 runs (90 to 94 atoms): 38 to 9,352 s each on 16 vCPUs (AMD EPYC, Intel Xeon).", "r²SCAN+rVV10 single point on a slab in our DFT code, with a search for lower electronic states, 2 runs (90 to 94 atoms): 334 to 620 s each on 16 vCPUs (Intel Xeon).", "optB88-vdW single point on a slab in our DFT code, with a search for lower electronic states, 2 runs (90 to 94 atoms): 889 to 2,206 s each on 16 vCPUs (AMD EPYC).", "RPBE single point on a slab in our DFT code, with a search for lower electronic states, 2 runs (90 to 94 atoms): 1,175 to 2,148 s each on 16 vCPUs (AMD EPYC, Intel Xeon).", "searches for saddles and their ends with a learned potential, and not DFT (94 atoms): 24 s on one shared H100.", "rev-vdW-DF2 force constants of an adsorbate by finite differences in our DFT code (94 atoms): 1,203 s on 16 vCPUs (Intel Xeon)."]}